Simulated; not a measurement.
{"formula": "MnFe2NiN", "space_group": "P4/mmm", "property": "magnetocrystalline anisotropy and orbital moments", "method": {"name": "r²SCAN with spin–orbit coupling, in the projected form, by second variation, summed by tetrahedra, without the spins' canting", "program": "dft", "known_error": "On 20 ferromagnetic metals in our tests, given their measured structures and orders, it had the measured easy direction for 16 and the anisotropy constant within a factor of two for 10, but another order can reverse its sign. r²SCAN has no unique form for spins that can tilt. On 60 random magnets with small cells, in the DFT code but with smearing, older PAW data and coarser k-meshes, the spin–orbit part in its multicollinear form, which we trust less, differed from the projected form's by a median of 21%, and had the other sign for 6."}, "notes": ["The anisotropy is for 0 K, and includes the dipolar energy. We haven't tested the orbital moments against measurements.", "The remaining notes are on the crystal's structure and ground state.", "r²SCAN can give a metal moments that are too large, or that the real one lacks, and can choose the wrong order."], "caution": "Some of these results are doubtful; see the notes after them.", "structure": {"cell": {"a": 3.764, "c": 3.919}, "sites": [["Mn", "1a", 0, 0, 0], ["Fe", "2e", 0, 0.5, 0.5], ["Ni", "1c", 0.5, 0.5, 0], ["N", "1b", 0, 0, 0.5]], "relaxed_in": "r²SCAN", "starting_structure": "a calculated one from the Alexandria database"}, "values": {"anisotropy_constant_MJ_per_m3": -0.66, "anisotropy_energy_meV_per_magnetic_atom": -0.058, "easy_plane_at_right_angles_to": "c", "direction_is_clear_of_the_k_point_error": true, "field_that_turns_it_out_of_the_plane_T": 0.82, "spin_magnetisation_T": 2.04, "orbital_moments_μB": {"spins along c": {"Mn": 0.022, "Fe": 0.06, "Ni": 0.07, "N": 0.003}, "spins along a": {"Mn": 0.014, "Fe": 0.065, "Ni": 0.083, "N": 0.003}}}, "ground_state": {"method": "r²SCAN", "program": "dft", "energy_above_hull_meV_per_atom": 134, "magnetic_order": "ferromagnetic"}, "notes_on_the_results": {"notes": ["Spin–orbit coupling is added to the collinear state by second variation. In r²SCAN the spin moments within atomic spheres are Mn 3.09, Fe 2.62, Ni 0.84 μB. The magnetic atoms are taken to be those of Mn, Fe and Ni.", "The spins lie in the plane at right angles to c. Along c they cost 0.058 meV per magnetic atom more, so K = −0.66 MJ/m³, to within about 0.19 from the k-points and how they are summed.", "In meV per magnetic atom, the energy along a less that along c is made of −0.0303 from spin–orbit coupling in second variation with smearing, −0.0330 from removing the smearing and +0.0058 from the dipolar fields between the atoms (without a sample's shape). Half the change in each element's spin–orbit energy is Mn −0.0474, Fe +0.1013, Ni −0.0855, N +0.0011. That splits what two elements cause together equally between them, and would add up to the first part if second order were exact. The shares leave out what removing the smearing adds, so they are at best a rough guide to which element causes the anisotropy.", "Orbital moments are means over a site's atoms, projected on orthogonalised (Löwdin) atomic orbitals, in second variation, and positive where parallel to the atom's spin.", "As a magnet it has no easy axis, and so no magnetic hardness.", "The elements' parts nearly cancel, so second variation may be far off a self-consistent result.", "The dipolar part is summed over the spin density of the run without spin–orbit coupling. It leaves out each atom's field on itself, taking an atom to be all the points that lie nearest to it. With touching spheres as the atoms, it would be +0.005 meV per magnetic atom, in place of +0.006.", "In its projected form, r²SCAN sees the spin density only along the direction that is being tested, so a tilt of the spins away from that direction has no exchange field. Symmetry lets the spins cant when they lie along some of these directions. The projected form leaves out the energy of that canting, which can exceed the whole anisotropy, and reverse its sign.", "The finest k-mesh has 18,522 points. The directions' energies are summed on it by tetrahedra, which have no smearing but converge more slowly with the k-mesh. The density, the spin and orbital moments and the elements' shares have a Gaussian smearing of 0.1 eV. The PAW data and the cutoff, of 561 eV, are the defaults of the DFT code."]}, "run_times": {"this_property": ["r²SCAN single point (5 atoms, 686 k-points, spin-polarised): 19 s on 4 vCPUs (Intel Xeon).", "NumPy and SciPy, dipolar sum over the spin density: 3 s on 4 vCPUs (Intel Xeon).", "r²SCAN single point with force-theorem magnetic anisotropy, continued from the converged state, 2 runs (5 atoms, 686 k-points, spin-polarised): 1.8 min (5,488-point k-mesh for the non-self-consistent bands) and 3.0 min (18,522-point k-mesh for the non-self-consistent bands) on 4 vCPUs (Intel Xeon).", "Together these used 20 vCPU-minutes."]}}